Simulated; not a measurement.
{"formula": "HfMnB4", "space_group": "P6/mmm", "property": "orbital make-up of the electronic states", "method": {"name": "r²SCAN, with Löwdin's projections of the states", "program": "our DFT code", "known_error": "In our tests on 61 crystals, our DFT code and VASP agreed within 0.05 eV on a centre and 1 point on a share nine times in ten, but another choice of orbitals often changes a share by 10 to 60% of itself, and typically moves a centre by 0.1 eV, or by 0.3 for an early metal's d and 0.7 for a metal's p."}, "notes": ["Our DFT code projects the states on free atoms' orbitals, made orthogonal by Löwdin's method, and our own script averages over energy, so counts and shares are approximate.", "A shell's centre is the mean energy of the middle 80% of its filled states, over all its element's atoms, and its marks are the means around their 10% and 90% points. Its count includes its share of the bonds, so a formally empty shell has one too.", "Energies are from the Fermi level, and states are counted down to −12 eV, or −17 for Hf 5d and B 2p. A shell may have gaps between its marks, so its centre is a mean and needn't be a level. Weight in a distant band can pull a mark far out, and the centre too.", "Densities of states are of both spins, and are converged to about 5%, except beside narrow peaks and in dips. Those at the Fermi level are averaged over about 0.1 eV, so beside a steep edge they take in its tail.", "The rest of the states lies in shells that aren't named, such as most elements' outer s, or in no orbital, as between the atoms. Most metals' empty p shells aren't projected on, so their neighbours' counts and shares take in part of that weight.", "These states are calculated without spin–orbit coupling, which would split Hf 5d.", "The remaining notes are on the crystal's structure and ground state.", "r²SCAN can give a metal moments that are too large, or that the real one lacks, and can choose the wrong order."], "values": {"filled_shells": {"Hf 5d": {"electrons_per_atom": 3.0, "centre_eV": -4.43, "lower_mark_eV": -10.4, "upper_mark_eV": -1.2}, "Mn 3d": {"electrons_per_atom": 5.6, "centre_eV": -3.21, "lower_mark_eV": -6.3, "upper_mark_eV": -1.1}, "B 2p": {"electrons_per_atom": 2.6, "centre_eV": -5.6, "lower_mark_eV": -10.4, "upper_mark_eV": -2.3}}, "states_at_the_fermi_level_per_eV_per_atom": 0.12, "mean_states_per_eV_per_atom_in_ranges_from_the_fermi_level": {"−1.5 to 0 eV": 0.21, "−0.3 to 0 eV": 0.099, "0 to 0.3 eV": 0.15, "0 to 1.5 eV": 0.27}, "shares_at_the_fermi_level_percent": {"Mn 3d": 45, "B 2p": 29, "Hf 5d": 22, "the rest": 4}, "states_at_the_fermi_level_per_eV_per_atom_of_its_element": {"Hf 5d": 0.16, "Mn 3d": 0.33, "B 2p": 0.054}}, "structure": {"cell": {"a": 3.082, "c": 6.459}, "sites": [["Hf", "1a", 0, 0, 0], ["Mn", "1b", 0, 0, 0.5], ["B", "4h", "1/3", "2/3", 0.268]], "relaxed_in": "r²SCAN", "starting_structure": "a calculated one from the Open Quantum Materials Database"}, "ground_state": {"method": "r²SCAN", "program": "our DFT code", "energy_above_hull_meV_per_atom": 30, "magnetic_order": "antiferromagnetic"}, "notes_on_the_results": {"notes": ["Within 1.5 eV of the Fermi level the density of states, per eV and atom and averaged over about 0.1 eV, is highest (0.45) at +1.30 eV. Within 1.5 eV of the Fermi level it is lowest (0.087) at −0.25 eV."]}, "run_times": {"this_property": ["Our DFT code, r²SCAN single point with density of states (12 atoms, 507 k-points, 2,880-point k-mesh for the density of states, spin-polarised): 16 s on 16 vCPUs (Intel Xeon)."]}}